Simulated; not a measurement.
{"formula": "Pd5BiAs", "space_group": "P4/mmm", "property": "electric field gradients and quadrupole couplings", "method": {"name": "r²SCAN", "program": "dft", "known_error": "In our tests on 74 crystals, 83 quadrupole couplings of various elements lay typically 10% from the measured ones, and within 25% four times in five, though small ones can be far off."}, "notes": ["The gradients are for atoms at rest. Vzz is the tensor's principal value of largest size. A coupling is the size of eQVzz/h, for the isotope's tabulated quadrupole moment Q (Stone, IAEA, INDC(NDS)-0833, 2021, and for Bi arXiv:2503.19488). A site's number counts its element's sites in the structure's order. The gradients are calculated with harder PAW data than usual, which can change the gradients at elements other than Bi by about a tenth.", "Spin–orbit coupling is left out, which can move the gradients at and beside Bi. In our tests it moved some heavy elements' by next to nothing, and Bi's in Bi₂Se₃ by over half."], "caution": "Some of these results are doubtful; see the notes after them.", "structure": {"cell": {"a": 4.069, "c": 7.208}, "sites": [["Pd", "1a", 0, 0, 0], ["Pd", "4i", 0, 0.5, 0.2974], ["Bi", "1c", 0.5, 0.5, 0], ["As", "1b", 0, 0, 0.5]], "relaxed_in": "r²SCAN", "starting_structure": "a calculated one, made by putting other elements into a structure from the Materials Project or the Crystallography Open Database and relaxing it with the learned potential PET-OMat"}, "values": {"sites": {"Pd1": {"Vzz_1e21_V_per_m2": null}, "Pd2": {"Vzz_1e21_V_per_m2": null}, "Bi": {"Vzz_1e21_V_per_m2": 11.1, "asymmetry": 0.0, "Vzz_axis": "along c", "isotope": "209Bi", "quadrupole_coupling_size_MHz": 113, "highest_NQR_line_MHz": 18.9}, "As": {"Vzz_1e21_V_per_m2": 1.85, "asymmetry": 0.0, "isotope": "75As", "quadrupole_coupling_size_MHz": 13.9, "highest_NQR_line_MHz": 6.97}}}, "ground_state": {"method": "r²SCAN", "program": "dft", "energy_above_hull_meV_per_atom": 2, "magnetic_order": "none"}, "notes_on_the_results": {"notes": ["In 10²¹ V/m², Vzz comes out as −4.6 (asymmetry 0.00) at Pd1 and −1.32 (asymmetry 0.40) at Pd2. That isn't given as a value, since it's what is left of large parts that cancel, on which our codes have disagreed.", "At Bi, a coarser mesh of k-points changes the gradient by 7%.", "By Löwdin's projections, Bi's p orbital along the axis of Vzz holds 1.06 electrons, and the two across it 1.06 each on average. These counts move charge from anions to cations, so they compare only between sites with like neighbours, and to about 0.03 electron. In our tests an imbalance of under 0.2 electron followed the gradient poorly.", "At As, a coarser mesh of k-points may change the gradient by up to a quarter, or by 0.04 × 10²¹ V/m² where it is small."]}, "run_times": {"this_property": ["r²SCAN single point with electric field gradients (7 atoms, 3,136 k-points, 800 eV cutoff): 24 s on 16 vCPUs (AMD EPYC).", "r²SCAN single point with electric field gradients (7 atoms, 1,452 k-points, 800 eV cutoff): 52 s on 4 vCPUs (AMD EPYC).", "r²SCAN single point (7 atoms, 720 k-points): 18 s on 4 vCPUs (AMD EPYC).", "Together these used 11 vCPU-minutes."]}}